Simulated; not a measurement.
{"formula": "Mg3Ga6Al", "space_group": "Immm", "property": "relaxed structure and formation energy", "method": {"name": "r²SCAN", "program": "dft", "known_error": "On alloys and other crystals with few anions or none in our tests, it missed measured formation enthalpies by 0.05 eV per atom and volumes by 1.5% on average. Its competing phases and elements may have used any of our builds. Put on one zero, their energies agreed within 0.13 meV per atom in nine of ten, but about one magnetic run in fifty ended in another state."}, "notes": ["The hull is built from a list of measured and predicted phases of these elements, in the same method. Most of those were relaxed by a learned potential and then loosely by DFT, which in a few left the potential's cell as it was.", "The states at the Fermi level are averaged over about 0.1 eV.", "A label such as Mg1 counts that element's sites, in the structure's order.", "The formation energy is relative to hcp Mg, α-Ga and fcc Al.", "Our list of phases has no other structure of this formula, so none was compared."], "structure": {"cell": {"a": 3.079, "b": 5.594, "c": 21.463}, "sites": [["Mg", "2a", 0, 0, 0], ["Mg", "4j", 0.5, 0, 0.2948], ["Ga", "4i", 0, 0, 0.1839], ["Ga", "8l", 0, 0.2471, 0.3958], ["Al", "2c", 0.5, 0.5, 0]], "relaxed_in": "r²SCAN", "before_relaxation": {"source": "a calculated one from the Alexandria database", "space_group": "Immm", "cell": {"a": 2.939, "b": 5.87, "c": 22.215}, "sites": [["Mg", "2a", 0, 0, 0], ["Mg", "4j", 0.5, 0, 0.2985], ["Ga", "4i", 0, 0, 0.1873], ["Ga", "8l", 0, 0.2481, 0.3976], ["Al", "2c", 0.5, 0.5, 0]]}}, "values": {"formation_energy_eV_per_atom": -0.034, "energy_above_hull_meV_per_atom": 100, "cohesive_energy_eV_per_atom": 2.61, "band_gap_eV": 0.0, "states_at_fermi_level_per_eV_per_atom": 0.33, "unenhanced_sommerfeld_coefficient_mJ_per_K2_per_mol_of_atoms": 0.77, "density_g_per_cm3": 4.66, "volume_Å3_per_atom": 18.49, "magnetic_order": "none", "dimensions_of_bonding": 3, "is_polar": false, "nearest_neighbours_Å": {"Ga–Al": 2.63, "Ga–Ga": 2.7, "Mg–Ga": 2.83}, "neighbours": {"Mg1": "8 Ga at 3.06 Å, 2 Mg at 3.08 Å and 4 Al at 3.19 Å", "Mg2": "8 Ga (2 at 2.83, 2 at 2.84 and 4 at 3.00 Å) and 2 Mg at 3.08 Å", "Ga1": "6 Ga (4 at 2.70 and 2 at 3.08 Å) and 4 Mg (2 at 2.83 and 2 at 2.84 Å)", "Ga2": "1 Al at 2.63 Å, 6 Ga at 2.70 to 3.08 Å and 4 Mg (2 at 3.00 and 2 at 3.06 Å)", "Al": "4 Ga at 2.63 Å, 2 Al at 3.08 Å and 4 Mg at 3.19 Å"}, "lowest_mixture_of_other_formulas": [{"formula": "MgGa2", "space_group": "P6_3/mmc", "share_of_atoms": 0.9, "formation_energy_eV_per_atom": -0.149, "structure_is_from": "the Materials Project"}, {"formula": "Al", "share_of_atoms": 0.1}], "energy_above_that_mixture_meV_per_atom": 100}, "notes_on_the_results": {"notes": ["DFT reaches this structure both by itself and after a learned potential has taken the relaxation's first steps. No distortion of lower symmetry was looked for, except any that an order of spins or orbitals brings, so the crystal may be unstable against one.", "No moments survive from a start with parallel spins."]}, "run_times": {"relaxation_and_ground_state": ["The learned potential PET-MAD, first guess at the structure, which DFT may not use (10 atoms): 13 s on 4 vCPUs (Intel Xeon).", "r²SCAN single point, 5 runs (10 atoms): from 10 s (192 k-points, light settings) to 22 s (512 k-points) on 4 vCPUs (AMD EPYC), summing to 72 s.", "r²SCAN relaxation, 3 runs (10 atoms): from 8 s (192 k-points, 6 steps) to 14 s (240 k-points, 8 steps) on 16 vCPUs (AMD EPYC), summing to 34 s.", "r²SCAN relaxation (10 atoms, 80 k-points, 6 steps): 16 s on 4 vCPUs (AMD EPYC).", "r²SCAN single point with band energies (10 atoms, 320 k-points, bands at 234 k-points): 15 s on 16 vCPUs (AMD EPYC).", "Together these used 20 vCPU-minutes."]}}